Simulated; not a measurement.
{"formula": "Fe2Pt", "space_group": "I4_1/amd", "property": "magnetic ground state among collinear orders", "method": {"name": "r²SCAN", "program": "dft", "known_error": "On metals of V to Ni other than oxides and halides in our tests, it told rightly whether a magnet has a net moment or is an antiferromagnet in 82 of 96, made strong magnets' net moments 14% too large on average, and gave moments to 13 of 22 that have no magnetic order. Its competing phases and elements may have used any of our builds. Put on one zero, their energies agreed within 0.13 meV per atom in nine of ten, but about one magnetic run in fifty ended in another state."}, "notes": ["The moments are spins alone, and a site's is that within a sphere whose radius is about 0.4 of its atom's shortest bond.", "A label such as Fe1 counts that element's sites, in the structure's order.", "The values with spin–orbit coupling rest on a further run, with no atom moved and the spins started along c. All the others leave it out.", "Moments that are too large can reverse the polarisation's sign, as they do in iron.", "r²SCAN puts the magnetic metals Cr, Fe and Co too low in energy beside many of their compounds, so one that has been made can seem unstable, most of all where that element is among its competing phases.", "In our tests r²SCAN made most magnetic metals' net moments too large, a few by over half. A weak moment can be several times too large, and even a large one may not be real."], "caution": "Some of these results are doubtful; see the notes after them.", "values": {"magnetic_order": "ferromagnetic", "kind_of_order_is_decided_in_this_method": true, "net_moment_μB_per_formula_unit": 6.37, "magnetisation_T": 1.85, "site_moments_μB": {"Fe1": 3.1, "Fe2": 3.14, "Pt": 0.38}, "spin_polarisation_at_fermi_level_percent": -60, "with_spin_orbit": {"sizes_of_spin_moments_μB": {"Fe": 3.11, "Pt": 0.38}, "net_spin_moment_μB_per_formula_unit": 6.34}, "without_it_on_the_same_k_points": {"sizes_of_spin_moments_μB": {"Fe": 3.11, "Pt": 0.38}, "net_spin_moment_μB_per_formula_unit": 6.35}, "list_of_orders": [{"order": "parallel spins", "energy_meV_per_magnetic_atom": 0}, {"order": "spins opposed in none of the Fe1–Fe1 pairs at 2.63 Å, all of the Fe2–Fe2 pairs at 2.64 Å and none of the Fe1–Fe2 pairs at 2.69 Å", "energy_meV_per_magnetic_atom": 93}, {"order": "spins opposed in none of the Fe1–Fe1 pairs at 2.63 Å, half of the Fe2–Fe2 pairs at 2.64 Å and half of the Fe1–Fe2 pairs at 2.69 Å", "energy_meV_per_magnetic_atom": 149}, {"order": "spins opposed in all of the Fe1–Fe1 pairs at 2.63 Å, all of the Fe2–Fe2 pairs at 2.64 Å and none of the Fe1–Fe2 pairs at 2.69 Å", "energy_meV_per_magnetic_atom": 223}]}, "structure": {"origin_choice": 2, "cell": {"a": 3.714, "c": 23.268}, "sites": [["Fe", "8e", 0, 0.25, 0.1241], ["Fe", "8e", 0, 0.25, 0.7903], ["Pt", "8e", 0, 0.25, 0.2937]], "relaxed_in": "r²SCAN", "starting_structure": "a calculated one from the Alexandria database"}, "ground_state": {"method": "r²SCAN", "program": "dft", "energy_above_hull_meV_per_atom": 34}, "notes_on_the_results": {"notes": ["By their coarse meshes of k-points, the list's energies can be several meV off.", "The polarisation is averaged over about 0.1 eV, and is negative since it favours the minority spin.", "In a separate calculation of its elastic constants at 0 K, a strain lowered the structure's energy, so it came out mechanically unstable. These values are for it undistorted.", "This is the lowest state found from 16 collinear starts. The list's distances and energies, per Fe, are from rougher runs with fewer k-points, on the structure relaxed from parallel spins. With the two compared states relaxed and with the full k-points, the best other state lies 78 meV per Fe higher. The list leaves out further states, from +152 up."]}}